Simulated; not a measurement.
{"formula": "Tl2Zr3OF12", "space_group": "R-3m", "property": "relaxed structure and formation energy", "method": {"name": "r²SCAN", "program": "our DFT code", "known_error": "On oxides and halides in our tests, it missed measured formation enthalpies by 0.07 eV per atom and volumes by 1% on average. Its competing phases and elements may have used any of our builds. Put on one zero, their energies agreed within 0.13 meV per atom in nine of ten, but about one magnetic run in fifty ended in another state."}, "notes": ["A learned potential took the relaxation's first steps, and DFT finished it. No distortion of lower symmetry was looked for, except any that an order of spins or orbitals brings, so the crystal may be unstable against one.", "The values with spin–orbit coupling rest on a further run, with no atom moved. All the others leave it out. In our tests on six compounds, our DFT code and VASP differed by 0.01 eV per atom on average in the coupling's effect on the formation energy.", "The hull is built from a list of measured and predicted phases of these elements, in the same method. Most of those were relaxed by a learned potential and then loosely by DFT, which in a few left the potential's cell as it was.", "In our tests the cohesive energies of 22 transition metals missed by 0.4 eV per atom on average, and a compound carries its elements' errors in proportion.", "Without spin–orbit coupling, which lowers free atoms of Tl, Pb, Bi and Po, the cohesive energy is too high.", "A label such as Tl1 counts that element's sites, in the structure's order.", "Our list of phases has no other structure of this formula, so none was compared.", "The gap of a halide in r²SCAN is typically 25 to 35% too narrow, by our tests."], "values": {"formation_energy_eV_per_atom": -3.615, "energy_above_hull_meV_per_atom": 0, "cohesive_energy_eV_per_atom": 5.54, "band_gap_eV": 4.8, "gap_is_direct": false, "least_direct_gap_eV": 4.82, "density_g_per_cm3": 5.96, "volume_Å3_per_atom": 14.35, "magnetic_order": "none", "formation_energy_with_spin_orbit_eV_per_atom": -3.593, "band_gap_with_spin_orbit_eV": 4.74, "least_direct_gap_with_spin_orbit_eV": 4.8, "dimensions_of_bonding": 3, "is_polar": false, "nearest_neighbours_Å": {"Zr–F": 2.0, "Zr–O": 2.07, "Tl–F": 2.72}, "neighbours": {"Tl1": "12 F (6 at 2.72 and 6 at 3.13 Å) [6 more F at 3.67 Å]", "Tl2": "12 F (6 at 2.81 and 6 at 3.20 Å)", "Tl3": "6 F (3 at 2.79 and 3 at 2.92 Å) [TlF₆ octahedron, angles 73 to 102°]", "Zr": "7 F at 2.00 to 2.20 Å and 1 O at 2.07 Å", "O": "3 Zr at 2.07 Å", "F1": "2 Zr at 2.15 Å (115° apart) and 1 Tl at 2.72 Å", "F2": "2 Zr at 2.16 Å (156° apart) and 1 Tl at 3.20 Å", "F3": "1 Zr at 2.00 Å and 2 Tl at 2.79 and 2.81 Å", "F4": "2 Zr at 2.20 Å (106° apart) and 2 Tl at 2.92 and 3.13 Å"}, "shortest_distances_of_other_pairs_Å": {"Zr–Zr": 3.51}, "lowest_mixture_of_other_formulas": [{"formula": "TlZrF5", "space_group": "P2_1/c", "share_of_atoms": 0.778, "formation_energy_eV_per_atom": -3.494, "structure_is_from": "the Materials Project"}, {"formula": "ZrF4", "space_group": "P2_1/c", "share_of_atoms": 0.139, "formation_energy_eV_per_atom": -4.045, "structure_is_from": "the Materials Project"}, {"formula": "ZrO2", "space_group": "P2_1/c", "share_of_atoms": 0.083, "formation_energy_eV_per_atom": -3.742, "structure_is_from": "the Materials Project"}], "energy_above_that_mixture_meV_per_atom": -24}, "measured": ["Measured at 293 K: a = 7.703 Å and c = 30.017 Å (Mansouri and Avignant, Journal of Solid State Chemistry, 1984; COD 1545882). The relaxed volume is 0.5% larger. In the measured cell, the relaxed fractional coordinates put every atom within 0.05 Å of its measured place.", "Measured: volume 14.28 Å³/atom (293 K, diffraction)."], "structure": {"cell": {"a": 7.742, "c": 29.855}, "sites": [["Tl", "3a", 0, 0, 0], ["Tl", "3b", 0, 0, 0.5], ["Tl", "6c", 0, 0, 0.1387], ["Zr", "18h", 0.1511, 0.8489, 0.2729], ["O", "6c", 0, 0, 0.2878], ["F", "18f", 0.3517, 0, 0], ["F", "18h", 0.1118, 0.8882, 0.5947], ["F", "18h", 0.1435, 0.8565, 0.2062], ["F", "18h", 0.1645, 0.8355, 0.9254]], "relaxed_in": "r²SCAN", "before_relaxation": {"source": "a measured one from the Crystallography Open Database", "space_group": "R-3m", "cell": {"a": 7.703, "c": 30.017}, "sites": [["Tl", "3a", 0, 0, 0], ["Tl", "3b", 0, 0, 0.5], ["Tl", "6c", 0, 0, 0.1392], ["Zr", "18h", 0.1512, 0.8488, 0.2732], ["O", "6c", 0, 0, 0.2877], ["F", "18f", 0.3521, 0, 0], ["F", "18h", 0.1097, 0.8903, 0.5954], ["F", "18h", 0.1424, 0.8576, 0.2078], ["F", "18h", 0.1638, 0.8362, 0.9263]]}}, "notes_on_the_results": {"notes": ["Through its 12 F, Tl1 shares faces with 2 Tl, and edges with 12 Zr. Through its 12 F, Tl2 shares faces with 6 Zr, and corners with 6 Tl. Through its 6 F, Tl3 shares a face with 1 Tl, and corners with 3 Tl (Tl–F–Tl 109°) and 9 Zr. Through its 1 O and 7 F, Zr shares a face with 1 Tl, edges with 2 Tl and 3 Zr, and corners with 3 Tl and 2 Zr.", "The formation energy is relative to hcp Tl, ω-Zr (lower in r²SCAN than its usual form), O₂ molecules and F₂ molecules.", "The relaxed crystal is itself among the listed phases, one from the Materials Project, and the Materials Project or the COD lists a sample in its space group.", "No moments survive from a start with parallel spins.", "The band gap is indirect, from a point near k = (0.33, 0.33, 0.33) to Γ. The least direct gap lies at a point near k = (0.33, 0.33, 0.33). Here k is in the reciprocal axes of the conventional cell."]}, "run_times": {"relaxation_and_ground_state": ["The learned potential PET-MAD, first guess at the structure, which DFT may not use (36 atoms): 12 s on 4 vCPUs (AMD EPYC).", "Our DFT code, r²SCAN single point, 2 runs (36 atoms): 12 s (16 k-points) and 23 s (25 k-points, spin-polarised) on 4 vCPUs (AMD EPYC).", "Our DFT code, r²SCAN relaxation, 2 runs (36 atoms): 12 s (25 k-points, 6 steps) and 14 s (108 k-points, 2 steps) on 16 vCPUs (AMD EPYC).", "Our DFT code, r²SCAN single point with band energies, 2 runs (36 atoms, 25 k-points): 11 s (bands at 18 k-points) and 13 s (bands at 27 k-points) on 16 vCPUs (AMD EPYC).", "Our DFT code, r²SCAN+SOC single point with band energies (36 atoms, 16 k-points, bands at 10 k-points): 22 s on 16 vCPUs (AMD EPYC).", "Together these used 22 vCPU-minutes."]}}